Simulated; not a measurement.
{"formula": "C16H9N3O2S2", "space_group": "P2_1", "property": "spin–orbit splittings at the band edges", "method": {"name": "r²SCAN with spin–orbit coupling", "program": "dft", "known_error": "In our tests on 11 semiconductors with no atom heavier than tellurium, r²SCAN's split-off energies were typically 5% under the measured ones (in Carrier and Wei, arXiv:cond-mat/0403409), while its gaps are usually too narrow, and its spin splittings have had only one test against measurement (Sakano et al., arXiv:1205.3005)."}, "notes": ["The bands, and so the gap, were made self-consistent with spin–orbit coupling, with no atom moved.", "Coordinates of k are in the reciprocal axes of the conventional cell."], "caution": "The crystal's structure or ground state is in some doubt; see the notes after the results.", "values": {"r²SCAN_gap_without_the_coupling_eV": 1.55, "r²SCAN_gap_with_the_coupling_eV": 1.55, "valence_top_at": "zone-boundary point k = (0.5, 0, 0)", "conduction_bottom_at": "zone-boundary point k = (0, 0, 0.5)", "valence_spin_splitting_meV": 0, "valence_spin_splitting_coefficient_α_eV_Å": "under 0.05", "conduction_spin_splitting_meV": 0, "conduction_spin_splitting_coefficient_α_eV_Å": "under 0.05"}, "structure": {"cell": {"a": 9.543, "b": 7.087, "c": 11.15, "beta": 109.93}, "sites": [["C", "2a", 0.0154, 0, 0.335], ["C", "2a", 0.0226, 0.0559, 0.4558], ["C", "2a", 0.0727, 0.531, 0.154], ["C", "2a", 0.0876, 0.5645, 0.4813], ["C", "2a", 0.1254, 0.544, 0.289], ["C", "2a", 0.1546, 0.0057, 0.3173], ["C", "2a", 0.1679, 0.5023, 0.0867], ["C", "2a", 0.2476, 0.581, 0.5455], ["C", "2a", 0.2673, 0.0659, 0.4245], ["C", "2a", 0.2654, 0.7281, 0.7604], ["C", "2a", 0.2823, 0.5333, 0.353], ["C", "2a", 0.315, 0.6172, 0.6814], ["C", "2a", 0.3215, 0.4903, 0.1519], ["C", "2a", 0.3644, 0.7298, 0.8873], ["C", "2a", 0.3782, 0.5044, 0.2829], ["C", "2a", 0.4892, 0.6219, 0.904], ["H", "2a", 0.0855, 0.4498, 0.7364], ["H", "2a", 0.1232, 0.4934, -0.0164], ["H", "2a", 0.1717, 0.9673, 0.2294], ["H", "2a", 0.1628, 0.8082, 0.7269], ["H", "2a", 0.3443, 0.8065, 0.9637], ["H", "2a", 0.3843, 0.0839, 0.4374], ["H", "2a", 0.3954, 0.4706, 0.098], ["H", "2a", 0.4153, 0.1041, 0.0103], ["H", "2a", 0.497, 0.4943, 0.3338], ["O", "2a", 0.1367, 0.9502, 1.0142], ["O", "2a", 0.1601, 0.1589, 0.88], ["N", "2a", 0.0323, 0.5509, 0.3558], ["N", "2a", 0.0854, 0.0483, 0.9177], ["N", "2a", 0.3392, 0.5565, 0.4811], ["S", "2a", 0.2048, 0.1104, 0.5476], ["S", "2a", 0.4868, 0.5193, 0.7651]], "relaxed_in": "r²SCAN+rVV10", "starting_structure": "a measured one from the Crystallography Open Database"}, "ground_state": {"method": "r²SCAN+rVV10", "program": "dft", "energy_above_hull_meV_per_atom": 367, "magnetic_order": "none"}, "notes_on_the_results": {"notes": ["Without the coupling, neither edge is a threefold level that lies clear of the other bands, so no split-off energy is given.", "Spins at the valence edge: the band's two branches lie within 1 meV of each other. Near the zone-boundary point k = (0.5, 0, 0) they have no splitting that is linear in k, or one with a coefficient under 0.05 eV Å.", "Spins at the conduction edge: the band's two branches lie within 1 meV of each other. Near the zone-boundary point k = (0, 0, 0.5) they have no splitting that is linear in k, or one with a coefficient under 0.05 eV Å.", "The remaining notes are on the crystal's structure and ground state.", "Its volume ends 7% smaller than in the measured structure from which it began. The calculation leaves out thermal and zero-point expansion.", "In our tests on crystals of molecules, so narrow a gap in r²SCAN+rVV10 was typically 25 to 40% narrower than HSE06's, which may itself be too narrow."]}, "run_times": {"this_property": ["r²SCAN single point, 2 runs (64 atoms): 10 s (18 k-points) and 43 s (60 k-points) on 16 vCPUs (Intel Xeon).", "r²SCAN single point with band energies, 3 runs (64 atoms, 18 k-points): from 32 s (bands at 22 k-points) to 42 s (bands at 60 k-points) on 16 vCPUs (Intel Xeon), summing to 1.8 min.", "r²SCAN+SOC single point with band energies (64 atoms, 18 k-points, with a search for the band edges over many further k-points): 3.5 min on 16 vCPUs (Intel Xeon).", "Together these used 99 vCPU-minutes."]}}